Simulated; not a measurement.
{"formula": "GaAl3O6", "space_group": "P-1", "property": "point defect", "of": {"defect": "Mg on Ga's site"}, "method": {"name": "r²SCAN supercell at one k-point, searched from several starting structures in PBEsol, relaxed in VASP, given its energies by single points in our DFT code, corrected for its size, and set against HSE06's band edges, with VASP's changes of energy in a larger supercell of 240 atoms", "program": "VASP 6.6.1 for the supercells' structures, with our DFT code for their energies, our DFT code for the band edges and the permittivity, and pydefect 0.10.1 for the correction", "known_error": "Twenty-four acceptors' levels were 0.26 eV from measured ones on average, and mostly too deep, and localised holes were up to 0.8 eV too deep; formation energies were 0.5 eV off for Schottky and Frenkel pairs, nearly all in halides, and a like calculation of neutral oxygen vacancies was 0.8 eV off; those tests had no larger supercell, with which 21 acceptors' error fell from 0.22 to 0.16 eV. All those tests but the oxygen vacancies' had VASP's energies for the supercells, and not our DFT code's. The cells weren't relaxed again in our DFT code, which would usually change the energies only slightly. A capture's relaxation and emission peak are more sensitive to that."}, "notes": ["Charges from +1 to −1 were calculated, in a supercell of 120 atoms whose images lie 10.2 Å apart. There, at one mean-value k-point, away from Γ, VASP relaxed 19 defect structures with PBEsol, and then, with r²SCAN, the best at each charge that the defect held. A relaxation stops, often at its first step in the second functional, once it is predicted to gain under 4 meV more in the first or 8 meV in the second, and that gain is counted. One that runs out of steps may have up to 50 meV left. The size correction (after Kumagai and Oba) uses a static permittivity of 8.2 to 9.6 by axis.", "The remaining notes are on the crystal's structure and ground state.", "The gap in r²SCAN is typically 20 to 30% too narrow, by our tests."], "caution": "Some of these results are doubtful; see the notes after them.", "values": {"host_band_gap_eV": 5.76, "stable_charges": [0, -1], "further_charges_may_be_stable": true, "transition_levels": [{"charges": "0/-1", "above_valence_band_eV": 1.67, "below_conduction_band_eV": 4.09, "kind": "hole localised at the defect"}], "formation_energy_with_fermi_level_at_valence_band_top_eV": {"0": 2.23, "-1": 3.9}, "formation_energy_with_fermi_level_in_mid_gap_eV": 1.02, "growth_for_these_energies": {"favours_the_defect": "most", "chemical_potentials_from_elements_at_0_K_eV": {"Mg": -5.29, "Ga": -3.57}, "in_equilibrium_with": ["the phases into which the crystal would decompose, in its place", "O₂ gas at 1000 K and 1 bar", "solid Al₂O₃ from the Materials Project", "solid MgGaAlO₄ from OQMD"]}, "unpaired_electrons": {"0": 1, "-1": 0}, "capture_of_a_carrier": {"charge_before": 0, "captures": "electron", "zero_phonon_line_eV": 4.09, "relaxation_energy_eV": 1.31, "mean_phonon_energy_meV": 73, "huang_rhys_factor": 18.0, "classical_barrier_to_nonradiative_capture_eV": 1.47, "emission_peak_if_radiative_eV": 2.78, "emission_width_at_300_K_eV": 0.77}}, "structure": {"cell": {"a": 5.67, "b": 5.864, "c": 6.13, "alpha": 76.17, "beta": 76.28, "gamma": 89.99}, "sites": [["Ga", "2i", 0.2041, 0.2051, 0.181], ["Al", "2i", 0.2035, 0.7043, 0.1822], ["Al", "2i", 0.3173, 0.0799, 0.6822], ["Al", "2i", 0.3179, 0.579, 0.6813], ["O", "2i", 0.1093, 0.3299, 0.6803], ["O", "2i", 0.1165, 0.8329, 0.6678], ["O", "2i", 0.2577, 0.5078, 0.003], ["O", "2i", 0.2586, 0.9907, 0.0034], ["O", "2i", 0.433, 0.6613, 0.3453], ["O", "2i", 0.4389, 0.1643, 0.3518]], "relaxed_in": "r²SCAN", "starting_structure": "an ordered model of a disordered alloy, made by putting other elements into a structure from the Materials Project or the Crystallography Open Database and relaxing it with the learned potential PET-OMat"}, "ground_state": {"method": "r²SCAN", "program": "our DFT code", "energy_above_hull_meV_per_atom": 12, "magnetic_order": "none"}, "notes_on_the_results": {"notes": ["Aligned by the mean electrostatic potential, HSE06's valence-band top lies 0.90 eV below r²SCAN's, and its conduction-band bottom 0.22 eV above r²SCAN's, whose gap is 4.64 eV with the supercell's settings. Unless it is said below, a deep level stays put while those edges move, so its depth changes by that edge's shift.", "The formation energies and levels are from single points in our DFT code with r²SCAN, at the same k-point, on the structures that VASP relaxed: the perfect cell's and the defect's at charges of +1, 0 and −1, and also as the trapped hole distorts it. The elements' energies are our DFT code's too, as the chemical potentials are. The structures, the spins, the orbitals that decide which states count, the changes in the larger supercell and the relaxation that follows a capture are VASP's. So are r²SCAN's own gap and band edges above, and the energy by which the perfect crystal traps a carrier, which therefore compares only roughly with the energies here.", "With r²SCAN, VASP also relaxed the states that are stable or nearly so in a larger supercell, of 240 atoms whose images lie 14.1 Å apart, and corrected them likewise. That changed their energies by +0.02 eV at 0 with the hole trapped and −0.01 eV at −1. The results include those changes, while the structures, the relaxation that follows a capture and any other state's energy are the first cell's. Counting from the valence-band top, the first cell alone gave (0/−1) at 1.70 eV.", "At the level (0/−1) the hole is localised on a single O (one with 2 Al and 1 Mg neighbours). Its energy is taken from the orbital that it empties, in the distorted cell with that orbital filled, since r²SCAN would spread it out, and moves with the valence-band top from r²SCAN to HSE06. It isn't known whether the defect can turn positive, since no starting structure put a second hole into the first one's distortion.", "At a charge of −1, it has 4 O at 1.90 to 1.93 Å, where Ga had 4 O at 1.82 to 1.86 Å. At a charge of 0 the defect has the localised hole. 82% of its orbital is on one O. The O's 2 bonds to Al, of 1.81 Å, lengthen by 0.12 Å, and its bond to Mg, of 1.90 Å, lengthens by 0.09 Å.", "These energies put the crystal 12 meV per atom above its competing phases of other formulas, which is within the functional's error, so it is taken as level with them, which narrows the chemical potentials' range or fixes them.", "At a charge of 0 the defect can capture an electron from the conduction-band bottom, which frees 4.09 eV. The atoms then move, by 1.7 amu^½ Å in mass-weighted distance, and give 1.31 eV to phonons, so the emission peaks at 2.78 eV. Of that relaxation, 0.38 eV is the correction for the cell's size, mostly for the ions' polarisation beyond it. The motion and its forces are only those within the cell. By the forces that set off that motion, the phonons' mean energy is 73 meV, and so the Huang–Rhys factor is 18. That makes the band 0.73 eV wide at half its height in the cold, and 0.77 eV at 300 K. The two states' parabolas cross 1.5 eV up, which is the classical barrier to capture without light. Any error in HSE06's gap passes into these energies. Stiff modes rule the phonons' mean energy, so the Huang–Rhys factor is a lower bound. In our tests in GaN, this method's emission peaks were 0.15 to 0.9 eV too low.", "By this method a hole also traps itself in the perfect crystal, by 0.67 eV, so no more than the rest of its depth binds it to the defect.", "With the Fermi level at the valence-band top, the formation energy is 3.33 eV at a charge of +1. By these runs that charge is never stable, and in a larger cell the defect may not keep it.", "O₂ is taken as no richer than at 1000 K and 1 bar, and all else is at 0 K. With the Fermi level less than 1.86 eV below the conduction-band bottom its energy is below zero, so it would form until it had pushed the Fermi level back.", "Only the nearest neighbours are listed, so longer bonds may be left out. HSE06 often makes so wide a gap too narrow, by a few tenths of an eV or, in the widest, by over 2 eV, so levels may lie further from one edge or both than is given, and one just inside the true gap may be missed. The edges' error also passes into the formation energies of charged states, and of those with a shallow or localised carrier."]}, "run_times": {"this_property": ["Our DFT code, r²SCAN single point, 6 runs: from 9 s (20 atoms, 48 k-points) to 55 s (120 atoms, 1 k-point, spin-polarised) on 4 vCPUs (Intel Xeon), summing to 3.0 min.", "Our DFT code, HSE06 single point with band energies (20 atoms, 36 k-points, bands at 6 k-points): 82 s on 16 vCPUs (AMD EPYC).", "Our DFT code, r²SCAN single point with band energies, 2 runs (20 atoms, 100 k-points): 10 s (bands at 4 k-points) and 14 s (bands at 16 k-points) on 4 vCPUs.", "Our DFT code, r²SCAN DFPT Γ-point phonons, permittivity and Born charges with their ground state (20 atoms, 48 k-points, further k-points of its own for the field's response): 4 s on one H100 GPU.", "pydefect, finite-size charge corrections, 28 runs: 2 to 6 s each on 4 vCPUs, summing to 70 s.", "Its runs, timed or not, include those on the perfect crystal, and any on an element, but not those behind its hull of competing phases."]}}